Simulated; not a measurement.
{"formula": "Cs2RbBiCl6", "space_group": "P2_1/c", "property": "orbital make-up of the electronic states", "method": {"name": "r²SCAN+rVV10, with Löwdin's projections of the states", "program": "our DFT code", "known_error": "In our tests on 61 crystals, our DFT code and VASP agreed within 0.05 eV on a centre and 1 point on a share nine times in ten, but another choice of orbitals often changes a share by 10 to 60% of itself, and typically moves a centre by 0.1 eV, or by 0.3 for an early metal's d and 0.7 for a metal's p."}, "notes": ["Our DFT code projects the states on free atoms' orbitals, made orthogonal by Löwdin's method, and our own script averages over energy, so counts and shares are approximate.", "A shell's centre is the mean energy of the middle 80% of its filled states, over all its element's atoms, and its marks are the means around their 10% and 90% points. Its count includes its share of the bonds, so a formally empty shell has one too.", "Energies are from the valence-band top, and states are counted down to −17 eV. A shell may have gaps between its marks, so its centre is a mean and needn't be a level. Weight in a distant band can pull a mark far out, and the centre too.", "The shares of the highest filled and the lowest empty state are means over any states that are degenerate with them. Those within 0.3 eV can differ, since a flatter band nearby can outweigh that state.", "The rest of the states lies in shells that aren't named, such as most elements' outer s, or in no orbital, as between the atoms. Most metals' empty p shells aren't projected on, so their neighbours' counts and shares take in part of that weight.", "The empty d shell of Cs isn't projected on, so the other atoms' shares take in part of that weight.", "These states are calculated without spin–orbit coupling, which would split Bi 6p, Cs 5p and Rb 4p.", "The remaining notes are on the crystal's structure and ground state.", "Without spin–orbit coupling, the gap in r²SCAN+rVV10 of a compound of Pb, Bi or Po can be far wider than the real one, as it is in PbTe and Bi₂Te₃.", "With spin–orbit coupling a gap in r²SCAN+rVV10 is usually too narrow, so it needn't be nearer the real one than the gap without."], "caution": "The crystal's structure or ground state is in some doubt; see the notes after the results.", "values": {"filled_shells": {"Cs 5p": {"electrons_per_atom": 6.0, "centre_eV": -6.37, "lower_mark_eV": -6.4, "upper_mark_eV": -6.3}, "Rb 4p": {"electrons_per_atom": 6.0, "centre_eV": -8.82, "lower_mark_eV": -9.0, "upper_mark_eV": -8.7}, "Bi 6s": {"electrons_per_atom": 2.0, "centre_eV": -8.58, "lower_mark_eV": -12.8, "upper_mark_eV": -1.0}, "Bi 6p": {"electrons_per_atom": 1.8, "centre_eV": null, "lower_mark_eV": null, "upper_mark_eV": -2.9}, "Cl 3p": {"electrons_per_atom": 5.6, "centre_eV": -1.36, "lower_mark_eV": -2.8, "upper_mark_eV": -0.7}}, "shares_within_0.3_eV_of_the_valence_band_top_percent": {"Cl 3p": 82, "Bi 6s": 15, "the rest": 2}, "shares_within_0.3_eV_of_the_conduction_band_bottom_percent": {"Bi 6p": 60, "Cl 3p": 21, "the rest": 19}, "shares_of_the_highest_filled_state_percent": {"Cl 3p": 82, "Bi 6s": 16, "the rest": 2}, "shares_of_the_lowest_empty_state_percent": {"Bi 6p": 58, "Cl 3p": 17, "the rest": 25}}, "structure": {"cell": {"a": 7.621, "b": 8.342, "c": 13.735, "beta": 124.2}, "sites": [["Cs", "4e", 0.2802, 0.0752, 0.7519], ["Rb", "2a", 0, 0, 0], ["Bi", "2d", 0.5, 0, 0.5], ["Cl", "4e", 0.1834, 0.0229, 0.2689], ["Cl", "4e", 0.2431, 0.671, 0.0399], ["Cl", "4e", 0.3791, 0.219, 0.0459]], "relaxed_in": "r²SCAN+rVV10", "starting_structure": "a calculated one from the Alexandria database"}, "ground_state": {"method": "r²SCAN+rVV10", "program": "our DFT code", "energy_above_hull_meV_per_atom": 21, "magnetic_order": "none"}, "notes_on_the_results": {"notes": ["Part of Bi 6p lies far down, among the s bands, which pull its lower mark down to −13.8 eV, and can pull its centre too, which comes out at −4.39 eV, so neither is given as a value.", "The highest energy at which Cs 5p holds most of the states is −6.29 eV, and the next band begins 3.10 eV above that. The highest energy at which Rb 4p holds most of the states is −8.59 eV, and the next band begins 2.10 eV above that.", "The remaining notes are on the crystal's structure and ground state.", "Learned potentials relaxed some other structures of this formula and put them higher, and DFT didn't calculate them, so one may still be lower."]}, "run_times": {"this_property": ["Our DFT code, r²SCAN+rVV10 single point with density of states (20 atoms, 36 k-points, 280-point k-mesh for the density of states): 41 s on 16 vCPUs (AMD EPYC)."]}}